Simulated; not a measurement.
{"formula": "Nb3Mo3B4", "space_group": "Amm2", "property": "plasma frequency and Fermi velocity", "method": {"name": "r²SCAN", "program": "The DFT code and BoltzTraP2 26.3.1", "known_error": "In our tests on 28 metals, its plasma frequencies missed the measured ones by 13% in the median and were mostly too high, most of all in the magnets Fe and FeSn, at 1.7 and 2.6 times the measured."}, "notes": ["BoltzTraP2 interpolated the bands from 698 irreducible k-points. The sums over the Fermi surface are at 300 K, without spin–orbit coupling. The plasma frequency is Drude's, unscreened. All electrons are taken to have one mean free path λ, which isn't calculated. Correlations that make electrons heavier are left out."], "structure": {"cell": {"a": 3.255, "b": 8.629, "c": 8.546}, "sites": [["Nb", "2a", 0, 0, 0], ["Nb", "4d", 0, 0.1788, 0.3242], ["Mo", "2a", 0, 0, 0.6465], ["Mo", "4e", 0.5, 0.2488, 0.5743], ["B", "2b", 0.5, 0, 0.2139], ["B", "2b", 0.5, 0, 0.436], ["B", "4e", 0.5, 0.1079, 0.8207]], "relaxed_in": "r²SCAN", "starting_structure": "a calculated one from the Alexandria database"}, "values": {"plasma_frequency_eV": 4.16, "rms_fermi_velocity_1e5_m_per_s": 4.8, "resistivity_times_mean_free_path_1e-16_ohm_m2": 14.2, "lowest_plasma_frequency_eV": 3.83, "highest_plasma_frequency_eV": 4.48, "resistivity_times_mean_free_path_along_best_axis_1e-16_ohm_m2": 12.4, "resistivity_times_mean_free_path_along_worst_axis_1e-16_ohm_m2": 16.3}, "ground_state": {"method": "r²SCAN", "program": "dft", "energy_above_hull_meV_per_atom": 8, "magnetic_order": "none"}, "notes_on_the_results": {"notes": ["The plasma frequency is 4.48 eV along c, 4.14 along b and 3.83 along a, with a root mean square of 4.16. On their own k-mesh, these sums have 0.34 states per eV and atom at the Fermi level.", "The resistivity times λ is 12.4 × 10⁻¹⁶ Ω m² along c, 14.6 along b and 16.3 along a, with a harmonic mean of 14.2."]}, "run_times": {"this_property": ["r²SCAN single point with band energies (10 atoms, 384 k-points, bands at 105 k-points): 22 s on 4 vCPUs (AMD EPYC).", "r²SCAN single point with band energies, 4 runs (10 atoms, 384 k-points): from 10 s (bands at 283 k-points) to 18 s (bands at 698 k-points) on 16 vCPUs (AMD EPYC), summing to 51 s.", "BoltzTraP2, band interpolation and Boltzmann transport, 3 runs (10 atoms, 6 bands): from 6 s (105 irreducible k-points) to 7 s (698 irreducible k-points) on 4 vCPUs (AMD EPYC), summing to 19 s.", "Together these used 16 vCPU-minutes."]}}